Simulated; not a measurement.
{"formula": "CoFeRhS4", "space_group": "P4_122", "property": "Bader charges", "method": {"name": "r²SCAN, with Bader's analysis of the density", "program": "our DFT code", "known_error": "In our tests on over 100 crystals, our DFT code's and VASP's mean charges of an element differed by 0.01 e in the median, and by about 0.3 e at most, in perchlorates, where our DFT code's match a calculation with all the electrons."}, "notes": ["Sites are numbered by element in the order of the structure's list, and are given only where an element's atoms differ by 0.05 e or more.", "A Bader charge is not an oxidation state: in a salt it's usually smaller, and in an alloy it also counts how the atoms share the space.", "Our own script averages the atoms' charges, and gives any maximum of the density on a bond between two like atoms of a non-metal or metalloid to those atoms.", "Electrons between the atoms, as in an electride, count as an atom's unless the density has a maximum there.", "The remaining notes are on the crystal's structure and ground state.", "r²SCAN can give a metal moments that are too large, or that the real one lacks, and can choose the wrong order."], "caution": "The crystal's structure or ground state is in some doubt; see the notes after the results.", "structure": {"cell": {"a": 6.972, "c": 9.785}, "sites": [["Co", "4c", 0.2575, 0.2575, 0.375], ["Fe", "4a", 0, 0.242, 0], ["Rh", "4b", 0.5, 0.2454, 0], ["S", "8d", 0.0065, 0.2539, 0.7525], ["S", "8d", 0.2537, 0.4798, -0.0076]], "relaxed_in": "r²SCAN", "starting_structure": "a calculated one from the Open Quantum Materials Database"}, "values": {"mean_charges_e": {"Co": 0.87, "Fe": 1.31, "Rh": 0.62, "S": -0.7}, "charges_of_unlike_sites_e": {"S1": -0.77, "S2": -0.63}, "mean_basin_volumes_Å3": {"Co": 12.7, "Fe": 9.7, "Rh": 13.8, "S": 20.7}}, "ground_state": {"method": "r²SCAN", "program": "our DFT code", "energy_above_hull_meV_per_atom": 30, "magnetic_order": "ferrimagnetic"}, "notes_on_the_results": {"notes": ["The remaining notes are on the crystal's structure and ground state.", "The ground state's bands, in r²SCAN, touch or overlap only slightly, and that functional can close a real gap."]}, "run_times": {"this_property": ["Our DFT code, r²SCAN single point with Bader charges (28 atoms, 245 k-points, spin-polarised): 3.4 min on 16 vCPUs (Intel Xeon)."]}}